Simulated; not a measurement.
{"material": "amorphous Zr₀.₇Ti₀.₃O₁.₄₅N₀.₃₆ on 4H-SiC", "family": "amorphous insulators on GaN and silicon carbide", "design": {"channel": "4H-SiC", "host": "Zr", "guest": "Ti", "share": 0.3, "nitrogen": 0.2}, "what": "one cell of amorphous Zr₀.₇Ti₀.₃O₁.₄₅N₀.₃₆", "formula": "Ti11Zr26N14O53", "method": "Quenched from the melt with the learned potential PET-MAD, which also gave the vibrations, and relaxed with its cell in r²SCAN (our DFT code). The gap with vibrations is from one snapshot, so its difference from the gap at rest is noisy. A gap is at Γ. It passes over one filled level for every 20 anions, and up to as many empty ones that are spread over fewer than ten atoms. The optical permittivity is from r²SCAN in VASP.", "check_against_measurements": {"summary": "Barriers for holes were compared with 18 photoemission values from three groups, mostly of simple oxides on GaN. A change of insulator within one group's values was 0.63 eV off, against 1.03 eV for predicting no change, but among the metal oxides alone it was hardly better than predicting no change. Barriers for electrons failed the same check (1.6 eV off, no better than no change), and oxynitrides, the interface's own dipole and the other properties are unchecked.", "properties": {"barrier for holes": {"bar": "missed, with an error in a change of 0.63 eV, where 0.5 was allowed and predicting no change gives 1.03", "least_change_taken_as_resolved": "0.65 eV"}}, "failed": {"barrier for electrons": "an error in a change of 1.63 eV, against a bar of 0.50 and 1.60 for predicting no change"}}, "known_limit": "Against 12 measured cases on GaN and SiC, ten of this method's conduction edges were within about 0.8 eV, as often high as low. MgO's was about 3 eV too low, and that of an oxide of Al and Ti 1.5 eV too high. So a change in the barrier for electrons between insulators was no better than predicting none.", "caveats": ["By our own rule, a cell is partly crystallised if its cations' strongest Bragg peak is over half a perfect crystal's. Glassy ones have 0.15 to 0.4 of it, and some lie between.", "The hybrid's gaps of these glasses can miss those of real films by about 2 eV either way. Silica's is 9.9 eV against a measured 8.9 (Afanas'ev and Stesmans, 2000), and MgO's barriers on GaN are 2.3 eV for holes and 0.1 for electrons, against a measured 1.2 and 2.8 (Supardan and colleagues, 2019)."], "quench_ps": 13.8, "partly_crystallised": false, "density_g_cm3": 4.789, "optical_permittivity_zz": 5.158, "gap_ev": {"r2scan": 2.995, "hse06": 3.933, "dielectric_dependent_pbe0": 4.223, "dielectric_dependent_pbe0_with_vibrations": 4.049}, "cations": {"Ti": {"anions_around": 5.091, "median_bond_angstrom": 1.93}, "Zr": {"anions_around": 6.462, "median_bond_angstrom": 2.138}}, "largest_force_left_ev_angstrom": 0.024, "structure_from_learned_potential": {"lattice_angstrom": [[11.093, 0.0, 0.0], [0.0, 11.093, 0.0], [0.0, 0.0, 11.093]], "sites_fractional": [["Ti", 0.0341, 0.7405, 0.3201], ["O", 0.1422, 0.3323, 0.9063], ["O", 0.0838, 0.5832, 0.373], ["Ti", 0.3494, 0.12, 0.6845], ["O", 0.3703, 0.6242, 0.3071], ["N", 0.5333, 0.1503, 0.3268], ["O", 0.2419, 0.9745, 0.6273], ["Zr", 0.4224, 0.2985, 0.446], ["O", 0.7733, 0.828, 0.7921], ["O", 0.7904, 0.0756, 0.7836], ["O", 0.7255, 0.1835, 0.4879], ["O", 0.9068, 0.6944, 0.2344], ["O", 0.2417, 0.45, 0.7313], ["N", 0.5519, 0.5434, 0.1292], ["Zr", 0.2718, 0.0225, 0.4426], ["Ti", 0.9654, 0.6387, 0.8591], ["Zr", 0.0896, 0.3063, 0.0898], ["O", 0.4543, 0.4321, 0.8865], ["Ti", 0.927, 0.055, 0.6914], ["Zr", 0.6021, 0.0425, 0.5013], ["O", 0.2108, 0.4562, 0.0943], ["Ti", 0.3106, 0.5282, 0.5921], ["Zr", 0.1127, 0.031, 0.1658], ["O", 0.4566, 0.0281, 0.1167], ["N", 0.6628, 0.0935, 0.0076], ["O", 0.4017, 0.8857, 0.4189], ["O", 0.9785, 0.7569, 0.4867], ["Zr", 0.2243, 0.5103, 0.2699], ["O", 0.6379, 0.9085, 0.3853], ["O", 0.5684, 0.9337, 0.866], ["O", 0.0817, 0.0787, 0.3919], ["O", 0.1077, 0.3627, 0.2721], ["Zr", 0.6029, 0.7826, 0.7537], ["Zr", 0.1902, 0.7426, 0.9903], ["O", 0.3937, 0.381, 0.2576], ["Zr", 0.8136, 0.1633, 0.0986], ["N", 0.2795, 0.1993, 0.3731], ["N", 0.8487, 0.5119, 0.4879], ["Zr", 0.5499, 0.3582, 0.7463], ["Ti", 0.6869, 0.5322, 0.5181], ["O", 0.8781, 0.9947, 0.0139], ["Ti", 0.6669, 0.2482, 0.3244], ["Zr", 0.8928, 0.0846, 0.3992], ["Zr", 0.1069, 0.2708, 0.4267], ["Zr", 0.1407, 0.8094, 0.6003], ["O", 0.693, 0.3025, 0.159], ["Zr", 0.1014, 0.3053, 0.7298], ["N", 0.2103, 0.1746, 0.0988], ["O", 0.9121, 0.304, 0.0092], ["Zr", 0.8784, 0.8259, 0.1101], ["Zr", 0.1513, 0.9763, 0.8332], ["Zr", 0.8489, 0.7942, 0.6184], ["Zr", 0.2716, 0.4703, 0.9125], ["O", 0.3199, 0.047, 0.8439], ["O", 0.9676, 0.1684, 0.5771], ["O", 0.9872, 0.1614, 0.1747], ["O", 0.3384, 0.6276, 0.9746], ["N", 0.4333, 0.117, 0.5426], ["N", 0.7648, 0.0812, 0.2587], ["O", 0.2767, 0.44, 0.4512], ["O", 0.271, 0.9911, 0.2525], ["O", 0.4354, 0.3923, 0.6105], ["N", 0.6834, 0.6997, 0.5963], ["O", 0.1184, 0.5864, 0.9026], ["N", 0.0482, 0.398, 0.5636], ["O", 0.8274, 0.9716, 0.5451], ["O", 0.5096, 0.8026, 0.2193], ["Zr", 0.6089, 0.9691, 0.2059], ["N", 0.6921, 0.4105, 0.6413], ["O", 0.9161, 0.3346, 0.747], ["Zr", 0.4855, 0.0826, 0.9431], ["O", 0.1669, 0.7093, 0.1965], ["O", 0.1789, 0.8397, 0.4174], ["O", 0.2278, 0.2176, 0.6284], ["O", 0.4244, 0.6491, 0.5839], ["O", 0.4899, 0.1868, 0.7748], ["O", 0.5534, 0.9014, 0.6134], ["O", 0.3405, 0.816, 0.0756], ["O", 0.9561, 0.6497, 0.6875], ["O", 0.6992, 0.8485, 0.0849], ["O", 0.0516, 0.1261, 0.7937], ["O", 0.9124, 0.2663, 0.3867], ["Ti", 0.8368, 0.3865, 0.8838], ["Zr", 0.5674, 0.3808, 0.0424], ["O", 0.1993, 0.8014, 0.8116], ["N", 0.0077, 0.9063, 0.6981], ["O", 0.1365, 0.9326, 0.0103], ["N", 0.5939, 0.3925, 0.3929], ["Zr", 0.4964, 0.7042, 0.0502], ["O", 0.177, 0.6327, 0.5899], ["Zr", 0.3264, 0.8077, 0.2609], ["Ti", 0.0069, 0.5578, 0.5299], ["Zr", 0.536, 0.7657, 0.4732], ["Ti", 0.5127, 0.516, 0.2897], ["N", 0.8514, 0.5425, 0.9143], ["O", 0.6056, 0.6261, 0.382], ["O", 0.4494, 0.2471, 0.0426], ["O", 0.9827, 0.7579, 0.9796], ["Ti", 0.7389, 0.9804, 0.9095], ["O", 0.5649, 0.6786, 0.8894], ["O", 0.9858, 0.9051, 0.2418], ["Zr", 0.8521, 0.3337, 0.5635], ["Zr", 0.3641, 0.176, 0.1993], ["O", 0.6743, 0.3452, 0.8989]]}, "structure_after_r2scan": {"lattice_angstrom": [[11.142, -0.007, -0.209], [-0.007, 11.123, -0.129], [-0.209, -0.129, 11.034]], "sites_fractional": [["Ti", 0.0297, 0.7408, 0.3161], ["O", 0.1437, 0.3318, 0.9033], ["O", 0.0754, 0.5821, 0.367], ["Ti", 0.3501, 0.1195, 0.6853], ["O", 0.3641, 0.6184, 0.313], ["N", 0.5336, 0.1415, 0.3352], ["O", 0.2442, 0.9748, 0.6272], ["Zr", 0.418, 0.2995, 0.4498], ["O", 0.7808, 0.8352, 0.7901], ["O", 0.7917, 0.0841, 0.7499], ["O", 0.7312, 0.1805, 0.4894], ["O", 0.9, 0.6975, 0.2268], ["O", 0.2412, 0.452, 0.7316], ["N", 0.5467, 0.5394, 0.1361], ["Zr", 0.2701, 0.0228, 0.4424], ["Ti", 0.9696, 0.6425, 0.8551], ["Zr", 0.0883, 0.3022, 0.0828], ["O", 0.4504, 0.4265, 0.8912], ["Ti", 0.9385, 0.0572, 0.6812], ["Zr", 0.6041, 0.0454, 0.519], ["O", 0.2071, 0.4551, 0.0949], ["Ti", 0.3089, 0.5309, 0.5955], ["Zr", 0.1131, 0.0306, 0.1679], ["O", 0.4725, 0.0259, 0.1138], ["N", 0.673, 0.1322, 0.967], ["O", 0.3957, 0.883, 0.4288], ["O", 0.9777, 0.7561, 0.4824], ["Zr", 0.2165, 0.5087, 0.2709], ["O", 0.6361, 0.9091, 0.4045], ["O", 0.5797, 0.9396, 0.8662], ["O", 0.0839, 0.0775, 0.3821], ["O", 0.1032, 0.3594, 0.2678], ["Zr", 0.6109, 0.7813, 0.7602], ["Zr", 0.1909, 0.744, 0.9921], ["O", 0.3899, 0.3767, 0.263], ["Zr", 0.8092, 0.1659, 0.0982], ["N", 0.2789, 0.1977, 0.3708], ["N", 0.8431, 0.5074, 0.4879], ["Zr", 0.5512, 0.3614, 0.75], ["Ti", 0.6862, 0.5299, 0.526], ["O", 0.8614, 0.9935, 0.0065], ["Ti", 0.6627, 0.2448, 0.3325], ["Zr", 0.8949, 0.0777, 0.391], ["Zr", 0.1065, 0.27, 0.4226], ["Zr", 0.1436, 0.8095, 0.5998], ["O", 0.6914, 0.2977, 0.1684], ["Zr", 0.1043, 0.3048, 0.7245], ["N", 0.2101, 0.1698, 0.0974], ["O", 0.9069, 0.3055, 0.0059], ["Zr", 0.8667, 0.8266, 0.1034], ["Zr", 0.1588, 0.978, 0.8358], ["Zr", 0.8508, 0.7957, 0.6149], ["Zr", 0.2725, 0.4703, 0.916], ["O", 0.3271, 0.05, 0.8456], ["O", 0.9829, 0.1704, 0.5717], ["O", 0.9866, 0.1586, 0.1633], ["O", 0.3399, 0.6287, 0.9771], ["N", 0.434, 0.1168, 0.5461], ["N", 0.7628, 0.0692, 0.2517], ["O", 0.2708, 0.4374, 0.4531], ["O", 0.2767, 0.9888, 0.2516], ["O", 0.4364, 0.4022, 0.6126], ["N", 0.6854, 0.6985, 0.6009], ["O", 0.1203, 0.5888, 0.9014], ["N", 0.0467, 0.4001, 0.5594], ["O", 0.841, 0.9688, 0.5354], ["O", 0.5041, 0.794, 0.2429], ["Zr", 0.606, 0.959, 0.2273], ["N", 0.6957, 0.4053, 0.6453], ["O", 0.9211, 0.3303, 0.7434], ["Zr", 0.4938, 0.0865, 0.9426], ["O", 0.1621, 0.7067, 0.1951], ["O", 0.1747, 0.8402, 0.4129], ["O", 0.2316, 0.2186, 0.6245], ["O", 0.419, 0.6553, 0.5893], ["O", 0.4905, 0.1925, 0.7749], ["O", 0.5561, 0.9006, 0.6232], ["O", 0.3413, 0.8143, 0.0852], ["O", 0.957, 0.6534, 0.6822], ["O", 0.6847, 0.8381, 0.1054], ["O", 0.0589, 0.1262, 0.7925], ["O", 0.9097, 0.2596, 0.3811], ["Ti", 0.8366, 0.3876, 0.8756], ["Zr", 0.5693, 0.3777, 0.0461], ["O", 0.2023, 0.8029, 0.8119], ["N", 0.0136, 0.9069, 0.696], ["O", 0.1368, 0.9322, 0.01], ["N", 0.5901, 0.3861, 0.3975], ["Zr", 0.4993, 0.7045, 0.0611], ["O", 0.1735, 0.632, 0.5867], ["Zr", 0.32, 0.8018, 0.2681], ["Ti", 0.0041, 0.5573, 0.5247], ["Zr", 0.5309, 0.7653, 0.4782], ["Ti", 0.5052, 0.5108, 0.294], ["N", 0.8603, 0.5426, 0.9053], ["O", 0.5968, 0.6175, 0.3951], ["O", 0.4486, 0.2454, 0.0482], ["O", 0.9808, 0.7601, 0.9789], ["Ti", 0.7417, 0.0044, 0.8829], ["O", 0.5674, 0.6872, 0.8998], ["O", 0.9822, 0.9059, 0.2339], ["Zr", 0.8539, 0.331, 0.5621], ["Zr", 0.3666, 0.1698, 0.198], ["O", 0.6736, 0.3721, 0.9021]]}, "run_times": ["r²SCAN and HSE06 on the channel's crystal in our DFT code (8 atoms): 8 s on 16 vCPUs (Intel Xeon).", "melt, quench and vibrations of the glass with PET-MAD, 6 runs (104 atoms): 1,707 to 2,319 s each on 4 vCPUs (AMD EPYC).", "r²SCAN relaxation of the glass in our DFT code, 6 runs (104 atoms): 176 to 435 s each on 16 vCPUs (AMD EPYC, Intel Xeon).", "levels of the glass in our DFT code, once with HSE06 and twice with dielectric-dependent PBE0, 6 runs (104 atoms): 239 to 404 s each on 16 vCPUs (AMD EPYC, Intel Xeon).", "melt and quench of the insulator on the channel with PET-MAD, 10 runs (272 atoms): 849 to 2,613 s each on 16 vCPUs (AMD EPYC, Intel Xeon).", "r²SCAN relaxation of the stack in our DFT code, 10 runs (368 atoms): 229 to 447 s each on 16 vCPUs (Intel Xeon)."]}